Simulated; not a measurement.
{"formula": "K2CeHfS4", "space_group": "P2/m", "property": "band gap", "method": {"name": "HSE06, without phonons or spin–orbit coupling", "program": "dft", "known_error": "In our tests HSE06 left no gap in two magnets that are measured to have one of about 1 eV or more."}, "notes": ["The calculation keeps the crystal's symmetry, so it could miss a gap that needs orbitals or charges to order, or atoms to pair.", "The remaining notes are on the crystal's structure and ground state.", "r²SCAN leaves the 4f electron of trivalent Ce at the Fermi level, which can make an insulator a metal. A partly filled 4f shell has several states in r²SCAN, and a calculation can end in one that is up to 0.1 eV per atom above the lowest.", "r²SCAN+rVV10 can give a metal moments that are too large, or that the real one lacks, and can choose the wrong order."], "caution": "The crystal's structure or ground state is in some doubt; see the notes after the results.", "structure": {"cell": {"a": 6.908, "b": 3.909, "c": 7.629, "beta": 106.79}, "sites": [["K", "1a", 0, 0, 0], ["K", "1e", 0.5, 0.5, 0], ["Ce", "1f", 0, 0.5, 0.5], ["Hf", "1g", 0.5, 0, 0.5], ["S", "2m", 0.2638, 0, 0.7099], ["S", "2n", 0.2891, 0.5, 0.3013]], "relaxed_in": "r²SCAN+rVV10", "starting_structure": "a calculated one from the Alexandria database"}, "values": {"band_gap_eV": 0.0}, "ground_state": {"method": "r²SCAN+rVV10", "program": "dft", "energy_above_hull_meV_per_atom": 63, "band_gap_eV": 0.0, "band_gap_with_spin_orbit_eV": 0.0, "magnetic_order": "antiferromagnetic", "kind_of_order_is_decided_in_this_method": false}, "notes_on_the_results": {"notes": ["The remaining notes are on the crystal's structure and ground state.", "The magnetic order is undecided, since the states that were compared may fill their orbitals differently."]}, "run_times": {"this_property": ["HSE06 single point with band energies, 2 runs (16 atoms, 48 k-points, bands at 7 k-points, spin-polarised): 16 to 23 min each on 32 vCPUs (Intel Xeon).", "PBEsol+U single point, 2 runs (16 atoms, 8 k-points, spin-polarised): 41 to 99 s each on 4 vCPUs (Intel Xeon).", "PBEsol+U search for the lowest filling of the orbitals (16 atoms, 8 k-points, spin-polarised, light settings): 2.3 min on 4 vCPUs (Intel Xeon).", "Together these used 21 vCPU-hours."]}}